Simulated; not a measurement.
{"series": "On fluorinated α-Al₂O₃(0001), with 15.3 F per nm², one Al atom takes one dmae after another", "what_changes": "their number", "about": "These values are gathered from the members' own records, and the series may have further members that aren't given here. A pair of members is compared in the methods that have both. The methods disagree on it if two put it in opposite orders, each by more than any stated margin, and it's otherwise too close to tell if one is within that margin. Signs are counted likewise. A percentage is null where the mean size is within the margin. Agreement between methods doesn't show that they're right.", "quantities": [{"quantity": "the energy to take up the last ligand from its acid, in eV", "methods_and_checks": ["A model of a step in thermal atomic layer etching. Materials and reagents are varied systematically, so this pair needn't be a known or workable etch. Each value is the energy of its equation's right side less the left, so a large positive one is a very unfavourable step. What isn't in square brackets is a gas. Each gas is the one written molecule, though some would condense or form dimers, as those of Al and Ga do strongly. Plane-wave PAW DFT, with no zero-point terms. Learned potentials proposed the structures, r²SCAN+rVV10 converged them, and any other method is a single point on those. RPBE has no dispersion term, so can put a state that dispersion binds, as it does a large adsorbed molecule, far too high. This sort missed our check against the temperatures at which chlorosilanes and TiCl₄ begin to etch fluoride powders, which tests only an order. Over 17 cases, the energy of an atom's whole removal from one flat face in r²SCAN+rVV10 put 28 of 38 like pairs (74%) in the measured order, where the mark was 75% and chance gives 50%. Those cases rest on seven slabs, and no other ligand or sort of surface was tested. With two or more ligands on the atom, one search alone can miss a far lower form. "], "members": [{"member": "1", "note": "[surface] + Hdmae → [Al with 1 dmae] + HF. dmae is 2-dimethylaminoethoxide. Its own record lists a doubt.", "r²SCAN+rVV10": 0.09, "HSE06-D3(BJ)": -0.03, "rev-vdW-DF2": 0.09, "RPBE": 0.9, "ωB97M-V": -0.05}, {"member": "2", "note": "[Al with 1 dmae] + Hdmae → [Al with 2 dmae] + HF. dmae is 2-dimethylaminoethoxide. By a learned potential, the surface with 2 dmae on its Al atom and 2 F fewer is metastable by about 0.3 eV. Its own record lists a doubt.", "r²SCAN+rVV10": 0.53, "HSE06-D3(BJ)": 0.41, "rev-vdW-DF2": 0.52, "RPBE": 1.43, "ωB97M-V": 0.37}, {"member": "3", "note": "[Al with 2 dmae] + Hdmae → [Al with 3 dmae] + HF. dmae is 2-dimethylaminoethoxide. By a learned potential, the surface with 3 dmae on its Al atom and 3 F fewer is metastable by about 0.5 eV. Its own record lists a doubt.", "r²SCAN+rVV10": 0.63, "HSE06-D3(BJ)": 0.54, "rev-vdW-DF2": 0.65, "RPBE": 2.0, "ωB97M-V": 0.44}], "agreement": {"margin": 0.03, "all methods but RPBE": {"on_each_member's_sign": {"agree": 2, "disagree": 1}, "on_each_pair's_order": {"agree": 3, "disagree": 0}}, "all methods": {"on_each_member's_sign": {"agree": 2, "disagree": 1}, "on_each_pair's_order": {"agree": 3, "disagree": 0}}, "HSE06-D3(BJ) against r²SCAN+rVV10": {"on_each_member's_sign": {"agree": 2, "disagree": 0, "too_close_to_tell": 1}, "on_each_pair's_order": {"agree": 3, "disagree": 0}, "mean_difference": -0.11, "mean_absolute_difference_as_percent_of_the_mean_size": 26.4, "mean_absolute_difference_in_changes_between_members_as_percent_of_their_mean_size": 5.6}, "rev-vdW-DF2 against r²SCAN+rVV10": {"on_each_member's_sign": {"agree": 3, "disagree": 0}, "on_each_pair's_order": {"agree": 3, "disagree": 0}, "mean_difference": 0.00333, "mean_absolute_difference_as_percent_of_the_mean_size": 2.4, "mean_absolute_difference_in_changes_between_members_as_percent_of_their_mean_size": 5.6}, "ωB97M-V against r²SCAN+rVV10": {"on_each_member's_sign": {"agree": 2, "disagree": 1}, "on_each_pair's_order": {"agree": 3, "disagree": 0}, "mean_difference": -0.163, "mean_absolute_difference_as_percent_of_the_mean_size": 39.2, "mean_absolute_difference_in_changes_between_members_as_percent_of_their_mean_size": 9.3}, "RPBE against r²SCAN+rVV10": {"on_each_member's_sign": {"agree": 3, "disagree": 0}, "on_each_pair's_order": {"agree": 3, "disagree": 0}, "mean_difference": 1.03, "mean_absolute_difference_as_percent_of_the_mean_size": 246.4, "mean_absolute_difference_in_changes_between_members_as_percent_of_their_mean_size": 103.7}}}, {"quantity": "the energy for the atom to leave with its ligands, in eV", "methods_and_checks": ["A model of a step in thermal atomic layer etching. Materials and reagents are varied systematically, so this pair needn't be a known or workable etch. Each value is the energy of its equation's right side less the left, so a large positive one is a very unfavourable step. What isn't in square brackets is a gas. Each gas is the one written molecule, though some would condense or form dimers, as those of Al and Ga do strongly. Plane-wave PAW DFT, with no zero-point terms. Learned potentials proposed the structures, r²SCAN+rVV10 converged them, and any other method is a single point on those. RPBE has no dispersion term, so can put a state that dispersion binds, as it does a large adsorbed molecule, far too high. This sort missed our check against the temperatures at which chlorosilanes and TiCl₄ begin to etch fluoride powders, which tests only an order. Over 17 cases, the energy of an atom's whole removal from one flat face in r²SCAN+rVV10 put 28 of 38 like pairs (74%) in the measured order, where the mark was 75% and chance gives 50%. Those cases rest on seven slabs, and no other ligand or sort of surface was tested. With two or more ligands on the atom, one search alone can miss a far lower form. "], "members": [{"member": "1", "note": "[Al with 1 dmae] → [vacancy] + AlF₂(dmae). Its own record lists a doubt.", "r²SCAN+rVV10": 3.85, "HSE06-D3(BJ)": 3.75, "rev-vdW-DF2": 3.13, "RPBE": 1.03, "ωB97M-V": 3.83}, {"member": "2", "note": "[Al with 2 dmae] → [vacancy] + AlF(dmae)₂. By a learned potential, the surface with 2 dmae on its Al atom and 2 F fewer is metastable by about 0.3 eV. Its own record lists a doubt.", "r²SCAN+rVV10": 3.15, "HSE06-D3(BJ)": 3.23, "rev-vdW-DF2": 2.53, "RPBE": -0.04, "ωB97M-V": 3.26}, {"member": "3", "note": "[Al with 3 dmae] → [vacancy] + Al(dmae)₃. By a learned potential, the surface with 3 dmae on its Al atom and 3 F fewer is metastable by about 0.5 eV. Its own record lists a doubt.", "r²SCAN+rVV10": 3.37, "HSE06-D3(BJ)": 3.48, "rev-vdW-DF2": 2.66, "RPBE": -0.93, "ωB97M-V": 3.61}], "agreement": {"margin": 0.03, "all methods but RPBE": {"on_each_member's_sign": {"agree": 3, "disagree": 0}, "on_each_pair's_order": {"agree": 3, "disagree": 0}}, "all methods": {"on_each_member's_sign": {"agree": 1, "disagree": 2}, "on_each_pair's_order": {"agree": 2, "disagree": 1}}, "HSE06-D3(BJ) against r²SCAN+rVV10": {"on_each_member's_sign": {"agree": 3, "disagree": 0}, "on_each_pair's_order": {"agree": 3, "disagree": 0}, "mean_difference": 0.03, "mean_absolute_difference_as_percent_of_the_mean_size": 2.8, "mean_absolute_difference_in_changes_between_members_as_percent_of_their_mean_size": 30.0}, "rev-vdW-DF2 against r²SCAN+rVV10": {"on_each_member's_sign": {"agree": 3, "disagree": 0}, "on_each_pair's_order": {"agree": 3, "disagree": 0}, "mean_difference": -0.683, "mean_absolute_difference_as_percent_of_the_mean_size": 19.8, "mean_absolute_difference_in_changes_between_members_as_percent_of_their_mean_size": 14.3}, "ωB97M-V against r²SCAN+rVV10": {"on_each_member's_sign": {"agree": 3, "disagree": 0}, "on_each_pair's_order": {"agree": 3, "disagree": 0}, "mean_difference": 0.11, "mean_absolute_difference_as_percent_of_the_mean_size": 3.6, "mean_absolute_difference_in_changes_between_members_as_percent_of_their_mean_size": 37.1}, "RPBE against r²SCAN+rVV10": {"on_each_member's_sign": {"agree": 1, "disagree": 2}, "on_each_pair's_order": {"agree": 2, "disagree": 1}, "mean_difference": -3.44, "mean_absolute_difference_as_percent_of_the_mean_size": 99.4, "mean_absolute_difference_in_changes_between_members_as_percent_of_their_mean_size": 211.4}}}, {"quantity": "the energy of the whole removal from this site, in eV", "methods_and_checks": ["A model of a step in thermal atomic layer etching. Materials and reagents are varied systematically, so this pair needn't be a known or workable etch. Each value is the energy of its equation's right side less the left, so a large positive one is a very unfavourable step. What isn't in square brackets is a gas. Each gas is the one written molecule, though some would condense or form dimers, as those of Al and Ga do strongly. Plane-wave PAW DFT, with no zero-point terms. Learned potentials proposed the structures, r²SCAN+rVV10 converged them, and any other method is a single point on those. RPBE has no dispersion term, so can put a state that dispersion binds, as it does a large adsorbed molecule, far too high. This sort missed our check against the temperatures at which chlorosilanes and TiCl₄ begin to etch fluoride powders, which tests only an order. Over 17 cases, the energy of an atom's whole removal from one flat face in r²SCAN+rVV10 put 28 of 38 like pairs (74%) in the measured order, where the mark was 75% and chance gives 50%. Those cases rest on seven slabs, and no other ligand or sort of surface was tested. With two or more ligands on the atom, one search alone can miss a far lower form. "], "members": [{"member": "1", "note": "[surface] + Hdmae → [vacancy] + AlF₂(dmae) + HF. Its own record lists a doubt.", "r²SCAN+rVV10": 3.95, "HSE06-D3(BJ)": 3.72, "rev-vdW-DF2": 3.23, "RPBE": 1.93, "ωB97M-V": 3.77}, {"member": "2", "note": "[surface] + 2 Hdmae → [vacancy] + AlF(dmae)₂ + 2 HF. Its own record lists a doubt.", "r²SCAN+rVV10": 3.77, "HSE06-D3(BJ)": 3.61, "rev-vdW-DF2": 3.14, "RPBE": 2.29, "ωB97M-V": 3.58}, {"member": "3", "note": "[surface] + 3 Hdmae → [vacancy] + Al(dmae)₃ + 3 HF. Its own record lists a doubt.", "r²SCAN+rVV10": 4.62, "HSE06-D3(BJ)": 4.4, "rev-vdW-DF2": 3.92, "RPBE": 3.4, "ωB97M-V": 4.36}], "agreement": {"margin": 0.03, "all methods but RPBE": {"on_each_member's_sign": {"agree": 3, "disagree": 0}, "on_each_pair's_order": {"agree": 3, "disagree": 0}}, "all methods": {"on_each_member's_sign": {"agree": 3, "disagree": 0}, "on_each_pair's_order": {"agree": 2, "disagree": 1}}, "HSE06-D3(BJ) against r²SCAN+rVV10": {"on_each_member's_sign": {"agree": 3, "disagree": 0}, "on_each_pair's_order": {"agree": 3, "disagree": 0}, "mean_difference": -0.203, "mean_absolute_difference_as_percent_of_the_mean_size": 4.9, "mean_absolute_difference_in_changes_between_members_as_percent_of_their_mean_size": 8.2}, "rev-vdW-DF2 against r²SCAN+rVV10": {"on_each_member's_sign": {"agree": 3, "disagree": 0}, "on_each_pair's_order": {"agree": 3, "disagree": 0}, "mean_difference": -0.683, "mean_absolute_difference_as_percent_of_the_mean_size": 16.6, "mean_absolute_difference_in_changes_between_members_as_percent_of_their_mean_size": 10.6}, "ωB97M-V against r²SCAN+rVV10": {"on_each_member's_sign": {"agree": 3, "disagree": 0}, "on_each_pair's_order": {"agree": 3, "disagree": 0}, "mean_difference": -0.21, "mean_absolute_difference_as_percent_of_the_mean_size": 5.1, "mean_absolute_difference_in_changes_between_members_as_percent_of_their_mean_size": 9.4}, "RPBE against r²SCAN+rVV10": {"on_each_member's_sign": {"agree": 3, "disagree": 0}, "on_each_pair's_order": {"agree": 2, "disagree": 1}, "mean_difference": -1.57, "mean_absolute_difference_as_percent_of_the_mean_size": 38.2, "mean_absolute_difference_in_changes_between_members_as_percent_of_their_mean_size": 94.1}}}]}